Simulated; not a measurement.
{"formula": "Ba2CuZn2P3", "space_group": "P6_3/mmc", "property": "dielectric response", "method": {"name": "r²SCAN perturbation theory, at 0 K", "program": "dft", "known_error": "In our tests against measurements, in r²SCAN, electronic permittivities over 5, in transition metals' compounds, were typically 16% too high (12 crystals), and static ones under 20 in those compounds were 13% off (10, mostly measured at room temperature)."}, "notes": ["Our six compounds of Cu had electronic permittivities 15 to 38% too high.", "The indices and the reflectance, at normal incidence, hold well below the gap and above the vibrations, and the polarisability is by Clausius and Mossotti's relation. A single permittivity is a mean over directions, and the single index and the reflectance follow from the mean electronic permittivity. The principal indices are listed lowest first, and the birefringence is their spread.", "Tensors have x along a and y in the plane of a and b, and a Born tensor is that of the atom at its site's listed position, with a row for each direction of the field. An element's sites are numbered in the structure's order.", "The listed frequencies are harmonic, at Γ and transverse, with each degenerate set given once. Stability away from Γ wasn't calculated."], "caution": "Some of these results are doubtful; see the notes after them.", "structure": {"cell": {"a": 4.163, "c": 24.064}, "sites": [["Ba", "4e", 0, 0, 0.1541], ["Cu", "2c", "1/3", "2/3", 0.25], ["Zn", "4f", "1/3", "2/3", 0.5383], ["P", "2d", "1/3", "2/3", 0.75], ["P", "4f", "1/3", "2/3", 0.0654]], "relaxed_in": "r²SCAN", "starting_structure": "a calculated one, made by putting other elements into a structure from the Materials Project or the Crystallography Open Database and relaxing it with the learned potential PET-OMat"}, "values": {"static_permittivity": 19.9, "electronic_permittivity": 10.9, "ionic_permittivity": 9.04, "refractive_index": 3.3, "principal_refractive_indices": [3.12, 3.39, 3.39], "birefringence": 0.27, "reflectance_below_the_gap": 0.286, "electronic_polarisability_Å3_per_formula_unit": 33.1, "static_permittivity_tensor": [[18.7, 0, 0], [0, 18.7, 0], [0, 0, 22.3]], "electronic_permittivity_tensor": [[11.5, 0, 0], [0, 11.5, 0], [0, 0, 9.74]], "born_charges_e": [{"site": "Ba", "mean": 2.96, "tensor": [[2.41, 0, 0], [0, 2.41, 0], [0, 0, 4.06]]}, {"site": "Cu", "mean": 0.18, "tensor": [[0.67, 0, 0], [0, 0.67, 0], [0, 0, -0.81]]}, {"site": "Zn", "mean": 1.75, "tensor": [[1.98, 0, 0], [0, 1.98, 0], [0, 0, 1.28]]}, {"site": "P1", "mean": -3.24, "tensor": [[-3.2, 0, 0], [0, -3.2, 0], [0, 0, -3.32]]}, {"site": "P2", "mean": -3.17, "tensor": [[-3.12, 0, 0], [0, -3.12, 0], [0, 0, -3.27]]}], "infrared_active_frequencies_cm-1": [74, 105, 115, 135, 194, 234, 240, 268], "permittivity_that_each_adds": [0.0, 1.17, 0.02, 2.24, 1.71, 3.67, 0.0, 0.23], "other_optical_frequencies_cm-1": [32, 39, 55, 67, 67, 81, 87, 90, 105, 124, 135, 140, 145, 154, 236, 238, 239, 244, 245, 292, 302, 302], "highest_polar_longitudinal_frequency_cm-1": 292}, "ground_state": {"method": "r²SCAN", "program": "dft", "energy_above_hull_meV_per_atom": 27, "magnetic_order": "none"}, "notes_on_the_results": {"notes": ["The k-mesh may be coarse for the vibrations. It wasn't refined further, since a small error in their forces would change the static permittivity by under 4%.", "The least direct gap is only 0.33 eV in r²SCAN, whose gaps are usually too narrow, so the electronic permittivity and the figures that grow with it may be too large. In our tests r²SCAN's ε∞ was 7% above measurement in GaAs, but 29% in Cu₂O, whose band edge has d states.", "Of the 9.04 that the ions add to the mean permittivity, 3.67 comes from the vibration at 234 cm⁻¹ (kinetic energy 77% P and 15% Zn), 2.24 from that at 135 cm⁻¹ (46% Ba, 33% Cu and 12% P) and 1.71 from that at 194 cm⁻¹ (81% P). The lowest vibration that adds 0.1 or more is at 105 cm⁻¹ (47% Cu, 38% Ba and 10% P), and adds 1.17. The polar vibrations' mean frequency, weighted by what each adds and taken over inverse squares, is 162 cm⁻¹.", "The lowest optical vibration's kinetic energy is 57% Ba, 16% Cu, 15% P and 12% Zn, and the highest one's 96% P.", "With so narrow a gap the electronic permittivity can be far off.", "The structure's symmetry forbids piezoelectricity.", "The remaining notes are on the crystal's structure and ground state.", "In r²SCAN, a gap as narrow as this crystal's is often half the real one, or less."]}, "run_times": {"this_property": ["r²SCAN DFPT Γ-point phonons, permittivity and Born charges with their ground state (16 atoms, 162 k-points, 392-point k-mesh for the density and further k-points of its own for the field's response): 2.9 min on 16 vCPUs (AMD EPYC)."]}}